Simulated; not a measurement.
{"formula": "YTaRh2", "space_group": "P4/mmm", "property": "orbital make-up of the electronic states", "method": {"name": "r²SCAN, with Löwdin's projections of the states", "program": "our DFT code", "known_error": "In our tests on 61 crystals, our DFT code and VASP agreed within 0.05 eV on a centre and 1 point on a share nine times in ten, but another choice of orbitals often changes a share by 10 to 60% of itself, and typically moves a centre by 0.1 eV, or by 0.3 for an early metal's d and 0.7 for a metal's p."}, "notes": ["Our DFT code projects the states on free atoms' orbitals, made orthogonal by Löwdin's method, and our own script averages over energy, so counts and shares are approximate.", "A shell's centre is the mean energy of the middle 80% of its filled states, over all its element's atoms, and its marks are the means around their 10% and 90% points. Its count includes its share of the bonds, so a formally empty shell has one too.", "Energies are from the Fermi level, and states are counted down to −12 eV, or −17 for Y 4d and Ta 5d. A shell may have gaps between its marks, so its centre is a mean and needn't be a level. Weight in a distant band can pull a mark far out, and the centre too.", "Densities of states are of both spins, and are converged to about 5%, except beside narrow peaks and in dips. Those at the Fermi level are averaged over about 0.1 eV, so beside a steep edge they take in its tail.", "The rest of the states lies in shells that aren't named, such as most elements' outer s, or in no orbital, as between the atoms. Most metals' empty p shells aren't projected on, so their neighbours' counts and shares take in part of that weight.", "The d shell of Y is wide enough to take in part of the neighbours' states, so its weight in the filled states and at the Fermi level can be too high.", "These states are calculated without spin–orbit coupling, which would split Ta 5d."], "structure": {"cell": {"a": 3.155, "c": 7.305}, "sites": [["Y", "1a", 0, 0, 0], ["Ta", "1b", 0, 0, 0.5], ["Rh", "2h", 0.5, 0.5, 0.2975]], "relaxed_in": "r²SCAN", "starting_structure": "a calculated one from the Alexandria database"}, "values": {"filled_shells": {"Y 4d": {"electrons_per_atom": 2.1, "centre_eV": -2.06, "lower_mark_eV": -4.3, "upper_mark_eV": -0.2}, "Ta 5d": {"electrons_per_atom": 3.8, "centre_eV": -3.51, "lower_mark_eV": -5.2, "upper_mark_eV": -0.5}, "Rh 4d": {"electrons_per_atom": 8.3, "centre_eV": -3.15, "lower_mark_eV": -4.8, "upper_mark_eV": -1.6}}, "states_at_the_fermi_level_per_eV_per_atom": 0.78, "mean_states_per_eV_per_atom_in_ranges_from_the_fermi_level": {"−1.5 to 0 eV": 0.56, "−0.3 to 0 eV": 0.78, "0 to 0.3 eV": 0.54, "0 to 1.5 eV": 0.93}, "shares_at_the_fermi_level_percent": {"Y 4d": 31, "Rh 4d": 31, "Ta 5d": 24, "the rest": 13}, "states_at_the_fermi_level_per_eV_per_atom_of_its_element": {"Y 4d": 0.98, "Ta 5d": 0.76, "Rh 4d": 0.49}}, "ground_state": {"method": "r²SCAN", "program": "our DFT code", "energy_above_hull_meV_per_atom": 88, "magnetic_order": "none"}, "notes_on_the_results": {"notes": ["Within 1.5 eV of the Fermi level the density of states, per eV and atom and averaged over about 0.1 eV, is highest (1.22) at +0.95 eV. Within 1.5 eV of the Fermi level it is lowest (0.42) at −1.20 eV."]}, "run_times": {"this_property": ["Our DFT code, r²SCAN single point with density of states (4 atoms, 605 k-points, 3,969-point k-mesh for the density of states): 16 s on 4 vCPUs (AMD EPYC)."]}}